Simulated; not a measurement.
{"formula": "C4H3N3O", "space_group": "Pna2_1", "property": "relaxed structure and formation energy", "method": {"name": "r²SCAN+rVV10", "program": "dft", "known_error": "On molecular and organic crystals with hydrogen in our tests, none with a Hubbard U, it put 14 formation energies 0.1 eV per atom below their measured enthalpies, and made volumes 5% too small, on average. Its competing phases and elements may have used any of our builds. Put on one zero, their energies agreed within 0.13 meV per atom in nine of ten, but about one magnetic run in fifty ended in another state."}, "notes": ["The hull is built from a list of measured and predicted phases of these elements, in the same method. Most of those were relaxed by a learned potential and then loosely by DFT, which in a few left the potential's cell as it was.", "The formation energy leaves out zero-point energy, which matters with so much hydrogen, and in our tests those of compounds rich in N–H bonds lay 0.06 to 0.19 eV per atom below their measured enthalpies.", "The cohesive energy is relative to free atoms, and not to free molecules.", "An organic compound can lie far above the hull and still keep, since its bonds change only over high barriers.", "The groups are judged by their atoms' distances, and leave out bonds to metals.", "A label such as C1 counts that element's sites, in the structure's order.", "The formation energy is relative to graphite, H₂ molecules, O₂ molecules and N₂ molecules.", "Our list of phases has no other structure of this formula, so none was compared.", "In a crystal of molecules, the gap in r²SCAN+rVV10 was typically 35 to 45% narrower than by G₀W₀ in our tests."], "structure": {"cell": {"a": 12.636, "b": 9.628, "c": 3.55}, "sites": [["C", "4a", 0.1026, 0.2241, 0], ["C", "4a", 0.1451, 0.4295, 0.2608], ["C", "4a", 0.1645, 0.8676, 0.8865], ["C", "4a", 0.2343, 0.3422, 0.2516], ["H", "4a", 0.0107, 0.6157, 0.5383], ["H", "4a", 0.0564, 0.1436, 0.8659], ["H", "4a", 0.2427, 0.6386, 0.5209], ["O", "4a", 0.1328, 0.5513, 0.3853], ["N", "4a", 0.0651, 0.3494, 0.0982], ["N", "4a", 0.0805, 0.8911, 0.0033], ["N", "4a", 0.2034, 0.2165, 0.0918]], "relaxed_in": "r²SCAN+rVV10", "before_relaxation": {"source": "a measured one from the Crystallography Open Database", "space_group": "Pna2_1", "cell": {"a": 12.584, "b": 9.699, "c": 3.674}, "sites": [["C", "4a", 0.1054, 0.2301, 0], ["C", "4a", 0.1466, 0.4315, 0.2685], ["C", "4a", 0.1622, 0.8702, 0.8963], ["C", "4a", 0.236, 0.3458, 0.2574], ["H", "4a", 0.0076, 0.6124, 0.5367], ["H", "4a", 0.0619, 0.1535, 0.8607], ["H", "4a", 0.2413, 0.6473, 0.5247], ["O", "4a", 0.133, 0.5518, 0.3961], ["N", "4a", 0.0666, 0.3537, 0.1017], ["N", "4a", 0.0785, 0.8917, 0.0141], ["N", "4a", 0.2066, 0.2221, 0.0916]]}}, "values": {"formation_energy_eV_per_atom": -0.148, "energy_above_hull_meV_per_atom": 226, "cohesive_energy_eV_per_atom": 5.16, "band_gap_eV": 3.55, "gap_is_direct": false, "least_direct_gap_eV": 3.56, "density_g_per_cm3": 1.68, "volume_Å3_per_atom": 9.82, "magnetic_order": "none", "covalent_groups_of_non_metals_per_formula_unit": {"C4H3N3O": 1}, "dimensions_of_bonding": 0, "is_polar": true, "nearest_neighbours_Å": {"H–N": 1.04, "C–H": 1.08, "C–N": 1.16, "C–O": 1.26, "C–C": 1.39}, "neighbours": {"C1": "1 H at 1.08 Å and 2 N at 1.32 and 1.34 Å (N–C–N 109°)", "C2": "1 O at 1.26 Å, 1 N at 1.40 Å and 1 C at 1.41 Å", "C3": "1 N at 1.16 Å and 1 C at 1.39 Å (N–C–C 179°)", "C4": "2 C at 1.39 and 1.41 Å and 1 N at 1.39 Å", "H1 and H3": "1 N at 1.04 Å, facing 1 O at 1.69 to 1.75 Å (N–H···O 164 to 173°)", "H2": "1 C at 1.08 Å", "O": "1 C at 1.26 Å", "N1 and N3": "1 H at 1.04 Å and 2 C at 1.32 to 1.40 Å (C–N–C 109 to 110°)", "N2": "1 C at 1.16 Å"}, "lowest_mixture_of_other_formulas": [{"formula": "NH4CH2O2N", "space_group": "Ibam", "share_of_atoms": 0.5, "formation_energy_eV_per_atom": -0.731, "structure_is_from": "the Materials Project"}, {"formula": "C", "share_of_atoms": 0.318}, {"formula": "N2", "space_group": "P4_2/mnm", "share_of_atoms": 0.182, "formation_energy_eV_per_atom": -0.047, "structure_is_from": "the Materials Project"}], "energy_above_that_mixture_meV_per_atom": 226}, "measured": ["Measured at 120 K: a = 12.584 Å, b = 9.699 Å and c = 3.674 Å (Jha et al., Acta Crystallographica B, 2020; COD 2022074). The relaxed volume is 3.7% smaller. In the measured cell, the relaxed fractional coordinates put every atom but H within 0.08 Å of its measured place, and every H within 0.13 Å. A measured place of H is often rough, above all where it was found with X-rays, which hardly see H and put it too near the atom that it is bonded to.", "Measured: volume 10.19 Å³/atom (120 K, diffraction)."], "notes_on_the_results": {"notes": ["DFT reaches this structure both by itself and after a learned potential has taken the relaxation's first steps. No distortion of lower symmetry was looked for, except any that an order of spins or orbitals brings, so the crystal may be unstable against one.", "The strongest bonds, judged by their lengths, form separate C₄H₃ON₃ groups, and the shortest contact between those is H–O at 1.69 Å. Between atoms other than H it is O–N at 2.71 Å.", "The relaxed crystal is itself among the listed phases, and the Materials Project or the COD lists a sample in its space group.", "No moments survive from a start with parallel spins.", "The band gap is indirect, from a point near k = (0.11, 0.44, 0.33) to the zone-boundary point k = (0, 0.5, 0.5). The least direct gap lies at the zone-boundary point k = (0, 0.5, 0.5). Here k is in the reciprocal axes of the conventional cell."]}, "run_times": {"relaxation_and_ground_state": ["The learned potential PET-MAD, first guess at the structure, which DFT may not use (44 atoms): 13 s on 4 vCPUs (Intel Xeon).", "r²SCAN+rVV10 single point, 2 runs (44 atoms, 20 k-points, spin-polarised): 10 to 12 s each on 16 vCPUs (AMD EPYC).", "r²SCAN+rVV10 relaxation, 5 runs (44 atoms): from 8 s (24 k-points, 2 steps) to 30 s (20 k-points, 13 steps) on 16 vCPUs, summing to 81 s.", "r²SCAN+rVV10 single point with band energies, 2 runs (44 atoms, 24 k-points): 15 s (bands at 31 k-points) and 22 s (bands at 68 k-points) on 16 vCPUs (AMD EPYC).", "Together these used 38 vCPU-minutes."]}}